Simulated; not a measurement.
{"formula": "GdB6", "space_group": "Pm-3m", "property": "the elastic constants, and the bulk, shear and Young's moduli", "method": {"name": "small strains, starting from the crystal as relaxed in PBE", "program": "our DFT code", "run_in": "PBE", "as_run": ["Our DFT code strained the relaxed crystal, in PBE."], "in_general": "The cell is strained slightly along each independent direction, its atoms are relaxed, and the elastic constants are read from the stresses, in the ground state's own method and magnetic order. The moduli are Hill's means for a dense polycrystal at 0 K. They say how a perfect crystal gives at first, and nothing of when it yields or breaks. Our DFT code, VASP or ABINIT gives the forces and stresses, and our own scripts fit the constants to them. Outside our DFT code they also relax the atoms, and they correct VASP's stress for its cutoff."}, "notes": ["Our DFT code strained the relaxed crystal, in PBE."], "caution": "Some of these results are doubtful; see the notes after them.", "values": {"bulk_modulus_in_GPa": 169, "shear_modulus_in_GPa": 97, "Young's_modulus_in_GPa": 244}, "structure": {"cell": {"a": 4.113}, "sites": [["Gd", "1a", 0, 0, 0], ["B", "6f", 0.1992, 0.5, 0.5]], "relaxed_in": "PBE", "starting_structure": "a measured one from the Crystallography Open Database"}, "notes_on_the_results": {"notes": ["Elastic constants in GPa (atoms relaxed under strains of about 2%, averaged over magnetic domains): C₁₁ = 462, C₁₂ = 21.6, C₄₄ = 51.6.", "A polycrystal, by Hill's mean: bulk modulus 169 GPa, shear modulus 96.7 GPa, Young's modulus 244 GPa, Poisson's ratio 0.26. The crystal is so anisotropic that the mean is only a rough guide, since Reuss's and Voigt's bounds put the shear modulus between 74.4 and 119 GPa."]}, "run_times": {"this_calculation": ["Our DFT code, PBE relaxation in a fixed cell for the elastic constants, 5 runs (14 atoms, 2,448 k-points, spin-polarised): from 64 s (3 steps) to 3.6 min (5 steps) on 16 vCPUs, summing to 10 min."]}}